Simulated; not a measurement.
{"formula": "Sc4SnC2As", "space_group": "P-6m2", "property": "relaxed structure and formation energy", "method": {"name": "r²SCAN", "program": "dft", "known_error": "On alloys and other crystals with few anions or none in our tests, it missed measured formation enthalpies by 0.05 eV per atom and volumes by 1.5% on average. Its competing phases and elements may have used any of our builds. Put on one zero, their energies agreed within 0.13 meV per atom in nine of ten, but about one magnetic run in fifty ended in another state."}, "notes": ["A learned potential took the relaxation's first steps, and DFT finished it. No distortion of lower symmetry was looked for, except any that an order of spins or orbitals brings, so the crystal may be unstable against one.", "The values with spin–orbit coupling rest on a further run, with no atom moved. All the others leave it out.", "The hull is built from a list of measured and predicted phases of these elements, in the same method. Most of those were relaxed by a learned potential and then loosely by DFT, which in a few left the potential's cell as it was.", "In our tests the cohesive energies of 22 transition metals missed by 0.4 eV per atom on average, and a compound carries its elements' errors in proportion.", "The states at the Fermi level are averaged over about 0.1 eV.", "A label such as Sc1 counts that element's sites, in the structure's order.", "Our list of phases has no other structure of this formula, so none was compared.", "r²SCAN puts grey tin, the reference for Sn, about 0.1 eV per atom too far below white tin, the metal (against the real difference in Mehl et al., arXiv:2010.07168). So a metal's formation energy can be about 0.1 eV too high for each Sn atom, as our fit to measured intermetallics also finds, with a wide scatter. That changes its energy above the hull only where elemental Sn is a competing phase."], "structure": {"cell": {"a": 3.388, "c": 13.919}, "sites": [["Sc", "2g", 0, 0, 0.3548], ["Sc", "2h", "1/3", "2/3", 0.1796], ["Sn", "1a", 0, 0, 0], ["C", "2i", "2/3", "1/3", 0.2649], ["As", "1d", "1/3", "2/3", 0.5]], "relaxed_in": "r²SCAN", "before_relaxation": {"source": "a calculated one from the Open Quantum Materials Database", "space_group": "P-6m2", "cell": {"a": 3.379, "c": 14.044}, "sites": [["Sc", "2g", 0, 0, 0.3531], ["Sc", "2h", "1/3", "2/3", 0.1792], ["Sn", "1a", 0, 0, 0], ["C", "2i", "2/3", "1/3", 0.264], ["As", "1d", "1/3", "2/3", 0.5]]}}, "values": {"formation_energy_eV_per_atom": -0.887, "energy_above_hull_meV_per_atom": 73, "cohesive_energy_eV_per_atom": 5.57, "band_gap_eV": 0.0, "states_at_fermi_level_per_eV_per_atom": 0.2, "unenhanced_sommerfeld_coefficient_mJ_per_K2_per_mol_of_atoms": 0.47, "density_g_per_cm3": 4.77, "volume_Å3_per_atom": 17.29, "magnetic_order": "none", "formation_energy_with_spin_orbit_eV_per_atom": -0.887, "band_gap_with_spin_orbit_eV": 0.0, "states_at_fermi_level_with_spin_orbit_per_eV_per_atom": 0.2, "dimensions_of_bonding": 3, "is_polar": false, "nearest_neighbours_Å": {"Sc–C": 2.29, "Sc–As": 2.81, "Sc–Sn": 3.17}, "neighbours": {"Sc1": "3 C at 2.32 Å, 3 As at 2.81 Å and 9 Sc (3 at 3.13 and 6 at 3.39 Å) [ScC₃As₃ octahedron, angles 74 to 95°]", "Sc2": "3 C at 2.29 Å, 9 Sc (3 at 3.13 and 6 at 3.39 Å) and 3 Sn at 3.17 Å", "Sn": "6 Sc at 3.17 Å and 6 Sn at 3.39 Å [anticuboctahedron]", "C": "6 Sc (3 at 2.29 and 3 at 2.32 Å)", "As": "6 Sc at 2.81 Å"}, "lowest_mixture_of_other_formulas": [{"formula": "Sc3SnC", "space_group": "Pm-3m", "share_of_atoms": 0.625, "formation_energy_eV_per_atom": -0.898, "structure_is_from": "the Materials Project"}, {"formula": "ScAs", "space_group": "Fm-3m", "share_of_atoms": 0.25, "formation_energy_eV_per_atom": -1.593, "structure_is_from": "the Materials Project"}, {"formula": "C", "share_of_atoms": 0.125}], "energy_above_that_mixture_meV_per_atom": 73}, "notes_on_the_results": {"notes": ["Through its 3 C and 3 As, Sc1 shares a face with 1 Sc, edges with 9 Sc, and corners with 9 Sc (Sc–C/As–Sc 139 to 179°). Through its 3 C, Sc2 shares edges with 3 Sc, and corners with 9 Sc (Sc–C–Sc 95 to 179°). That count leaves out Sn.", "The formation energy is relative to hcp Sc (ferromagnetic in r²SCAN, unlike the real metal; the moments lower that metal by about 40 meV per Sc atom), grey Sn, graphite and black As (not its usual form).", "No lower state came from starting with parallel or opposed spins."]}, "run_times": {"relaxation_and_ground_state": ["The learned potential PET-MAD, first guess at the structure, which DFT may not use (8 atoms): 13 s on 4 vCPUs (AMD EPYC).", "r²SCAN single point, 9 runs (8 atoms): from 10 s (363 k-points, light settings) to 21 s (900 k-points) on 4 vCPUs (AMD EPYC), summing to 2.2 min.", "r²SCAN single point, 3 runs (16 atoms, spin-polarised, light settings): from 11 s (242 k-points) to 17 s (288 k-points) on 16 vCPUs (AMD EPYC), summing to 40 s.", "r²SCAN relaxation (8 atoms, 363 k-points, 5 steps): 21 s on 4 vCPUs (AMD EPYC).", "r²SCAN single point with band energies (8 atoms, 432 k-points, bands at 144 k-points): 29 s on 4 vCPUs (AMD EPYC).", "r²SCAN single point with density of states (8 atoms, 243 k-points, 1,944-point k-mesh for the density of states): 23 s on 4 vCPUs (AMD EPYC).", "r²SCAN+SOC single point with density of states (8 atoms, 243 k-points, 1,944-point k-mesh for the density of states): 18 s on 16 vCPUs (AMD EPYC).", "Together these used 30 vCPU-minutes."]}}